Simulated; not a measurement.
{"formula": "C15H13NO7S", "space_group": "P-1", "property": "spin–orbit splittings at the band edges", "method": {"name": "r²SCAN with spin–orbit coupling", "program": "dft", "known_error": "In our tests on 11 semiconductors with no atom heavier than tellurium, r²SCAN's split-off energies were typically 5% under the measured ones (in Carrier and Wei, arXiv:cond-mat/0403409), while its gaps are usually too narrow, and its spin splittings have had only one test against measurement (Sakano et al., arXiv:1205.3005)."}, "notes": ["The bands, and so the gap, were made self-consistent with spin–orbit coupling, with no atom moved.", "The crystal has an inversion, which with time reversal keeps every level twofold, so no band's spins are split.", "Coordinates of k are in the reciprocal axes of the conventional cell.", "The remaining notes are on the crystal's structure and ground state.", "In a crystal of molecules, the gap in r²SCAN+rVV10 was typically 35 to 45% narrower than by G₀W₀ in our tests."], "caution": "The crystal's structure or ground state is in some doubt; see the notes after the results.", "values": {"r²SCAN_gap_without_the_coupling_eV": 2.26, "r²SCAN_gap_with_the_coupling_eV": 2.26, "valence_top_at": "zone-boundary point k = (0, 0.5, 0)", "conduction_bottom_at": "zone-boundary point k = (0.5, 0.5, 0)", "valence_spin_splitting_meV": 0, "valence_spin_splitting_coefficient_α_eV_Å": 0, "conduction_spin_splitting_meV": 0, "conduction_spin_splitting_coefficient_α_eV_Å": 0}, "structure": {"cell": {"a": 8.338, "b": 9.175, "c": 10.134, "alpha": 83.66, "beta": 83.68, "gamma": 69.27}, "sites": [["C", "2i", 0.0438, 0.1942, 0.0614], ["C", "2i", 0.0463, 0.6216, 0.7669], ["C", "2i", 0.0623, 0.7441, 0.8275], ["C", "2i", 0.0796, 0.4389, 0.1811], ["C", "2i", 0.17, 0.2557, 0.0119], ["C", "2i", 0.1909, 0.3777, 0.0714], ["C", "2i", 0.2082, 0.204, 0.6391], ["C", "2i", 0.2063, 0.9747, 0.5285], ["C", "2i", 0.2448, 0.8814, 0.4205], ["C", "2i", 0.2511, 0.1078, 0.524], ["C", "2i", 0.3303, 0.609, 0.3936], ["C", "2i", 0.3209, 0.9353, 0.3042], ["C", "2i", 0.3384, 0.1502, 0.4089], ["C", "2i", 0.331, 0.4401, 0.0205], ["C", "2i", 0.3729, 0.0647, 0.2992], ["H", "2i", 0.0274, 0.1011, 0.0138], ["H", "2i", 0.0902, 0.5372, 0.2252], ["H", "2i", 0.133, 0.5727, 0.6828], ["H", "2i", 0.1151, 0.1816, 0.7175], ["H", "2i", 0.2539, 0.2081, 0.926], ["H", "2i", 0.3231, 0.5173, 0.4696], ["H", "2i", 0.2994, 0.5602, 0.0458], ["H", "2i", 0.3014, 0.5851, 0.2979], ["H", "2i", 0.3568, 0.4354, 0.9129], ["H", "2i", 0.3759, 0.252, 0.4064], ["H", "2i", 0.4357, 0.0971, 0.2073], ["H", "2i", 0.4584, 0.6173, 0.3853], ["H", "2i", 0.4506, 0.3686, 0.0651], ["O", "2i", 0.1144, 0.9337, 0.6389], ["O", "2i", 0.2035, 0.7519, 0.4382], ["O", "2i", 0.2267, 0.8095, 0.1615], ["O", "2i", 0.2705, 0.3039, 0.6477], ["O", "2i", 0.246, 0.9198, 0.8491], ["O", "2i", 0.3669, 0.7019, 0.7021], ["O", "2i", 0.4481, 0.8776, 0.0946], ["N", "2i", 0.3352, 0.8668, 0.1783], ["S", "2i", 0.2203, 0.8196, 0.7609]], "relaxed_in": "r²SCAN+rVV10", "starting_structure": "a measured one from the Crystallography Open Database"}, "ground_state": {"method": "r²SCAN+rVV10", "program": "dft", "energy_above_hull_meV_per_atom": 371, "magnetic_order": "none"}, "notes_on_the_results": {"notes": ["Without the coupling, neither edge is a threefold level that lies clear of the other bands, so no split-off energy is given.", "The remaining notes are on the crystal's structure and ground state.", "The crystal's relaxation moved far from the starting structure.", "Its volume ends 9% smaller than in the measured structure from which it began. The calculation leaves out thermal and zero-point expansion."]}, "run_times": {"this_property": ["r²SCAN single point, 2 runs (74 atoms): 20 s (18 k-points) and 21 s (60 k-points) on 16 vCPUs.", "r²SCAN single point with band energies, 2 runs (74 atoms, 18 k-points): 51 s (bands at 52 k-points) and 75 s (bands at 69 k-points) on 16 vCPUs (Intel Xeon).", "r²SCAN+SOC single point with band energies (74 atoms, 18 k-points, with a search for the band edges over many further k-points): 29 s on 16 vCPUs (AMD EPYC).", "Together these used 52 vCPU-minutes."]}}